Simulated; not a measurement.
{"formula": "C12H16N6O10", "space_group": "P-1", "property": "electric field gradients and quadrupole couplings", "method": {"name": "r²SCAN+rVV10", "program": "dft", "known_error": "In our tests on 74 crystals, 83 quadrupole couplings of various elements lay typically 10% from the measured ones, and within 25% four times in five, though small ones can be far off."}, "notes": ["The gradients are for atoms at rest. Vzz is the tensor's principal value of largest size. A coupling is the size of eQVzz/h, for the isotope's tabulated quadrupole moment Q (Stone, IAEA, INDC(NDS)-0833, 2021). A site's number counts its element's sites in the structure's order.", "Our tests had no ²H, and no ¹⁴N in a molecule. Where water or a CH₃, NH₃ or NH₄ group turns, a measured coupling is an average, and can be far smaller.", "The remaining notes are on the crystal's structure and ground state.", "In a crystal of molecules, the gap in r²SCAN+rVV10 was typically 35 to 45% narrower than by G₀W₀ in our tests."], "values": {"sites": {"C1": {"Vzz_1e21_V_per_m2": 3.14, "asymmetry": 0.48}, "C2": {"Vzz_1e21_V_per_m2": 4.16, "asymmetry": 0.13}, "C3": {"Vzz_1e21_V_per_m2": 3.46, "asymmetry": 0.13}, "C4": {"Vzz_1e21_V_per_m2": 4.07, "asymmetry": 0.14}, "C5": {"Vzz_1e21_V_per_m2": 2.66, "asymmetry": 0.49}, "C6": {"Vzz_1e21_V_per_m2": 3.41, "asymmetry": 0.67}, "H1": {"Vzz_1e21_V_per_m2": 2.76, "asymmetry": 0.02, "isotope": "2H", "quadrupole_coupling_size_MHz": 0.191, "highest_NQR_line_MHz": 0.144}, "H2": {"Vzz_1e21_V_per_m2": 2.01, "asymmetry": 0.09, "isotope": "2H", "quadrupole_coupling_size_MHz": 0.139, "highest_NQR_line_MHz": 0.107}, "H3": {"Vzz_1e21_V_per_m2": 2.51, "asymmetry": 0.08, "isotope": "2H", "quadrupole_coupling_size_MHz": 0.174, "highest_NQR_line_MHz": 0.134}, "H4": {"Vzz_1e21_V_per_m2": 1.81, "asymmetry": 0.12, "isotope": "2H", "quadrupole_coupling_size_MHz": 0.125, "highest_NQR_line_MHz": 0.098}, "H5": {"Vzz_1e21_V_per_m2": 3.63, "asymmetry": 0.12, "isotope": "2H", "quadrupole_coupling_size_MHz": 0.251, "highest_NQR_line_MHz": 0.196}, "H6": {"Vzz_1e21_V_per_m2": 3.54, "asymmetry": 0.13, "isotope": "2H", "quadrupole_coupling_size_MHz": 0.245, "highest_NQR_line_MHz": 0.192}, "H7": {"Vzz_1e21_V_per_m2": 2.75, "asymmetry": 0.03, "isotope": "2H", "quadrupole_coupling_size_MHz": 0.19, "highest_NQR_line_MHz": 0.144}, "H8": {"Vzz_1e21_V_per_m2": 1.42, "asymmetry": 0.19, "isotope": "2H", "quadrupole_coupling_size_MHz": 0.098, "highest_NQR_line_MHz": 0.078}, "O1": {"Vzz_1e21_V_per_m2": -11.4, "asymmetry": 0.73, "isotope": "17O", "quadrupole_coupling_size_MHz": 7.06, "highest_NQR_line_MHz": 1.96}, "O2": {"Vzz_1e21_V_per_m2": -13.7, "asymmetry": 0.41, "isotope": "17O", "quadrupole_coupling_size_MHz": 8.51, "highest_NQR_line_MHz": 2.47}, "O3": {"Vzz_1e21_V_per_m2": -13.5, "asymmetry": 0.79, "isotope": "17O", "quadrupole_coupling_size_MHz": 8.39, "highest_NQR_line_MHz": 2.3}, "O4": {"Vzz_1e21_V_per_m2": -15.2, "asymmetry": 0.03, "isotope": "17O", "quadrupole_coupling_size_MHz": 9.43, "highest_NQR_line_MHz": 2.83}, "O5": {"Vzz_1e21_V_per_m2": 11.8, "asymmetry": 0.08, "isotope": "17O", "quadrupole_coupling_size_MHz": 7.33, "highest_NQR_line_MHz": 2.2}, "N1": {"Vzz_1e21_V_per_m2": -11.0, "asymmetry": 0.04, "Vzz_axis": "at 71° to its shortest bond (to N)", "isotope": "14N", "quadrupole_coupling_size_MHz": 5.45, "highest_NQR_line_MHz": 4.14}, "N2": {"Vzz_1e21_V_per_m2": 8.52, "asymmetry": 0.11, "Vzz_axis": "towards a neighbouring N", "isotope": "14N", "quadrupole_coupling_size_MHz": 4.21, "highest_NQR_line_MHz": 3.27}, "N3": {"Vzz_1e21_V_per_m2": -10.5, "asymmetry": 0.04, "Vzz_axis": "at 70° to its shortest bond (to N)", "isotope": "14N", "quadrupole_coupling_size_MHz": 5.19, "highest_NQR_line_MHz": 3.95}}}, "structure": {"cell": {"a": 5.161, "b": 6.447, "c": 12.209, "alpha": 102.06, "beta": 95.2, "gamma": 110.09}, "sites": [["C", "2i", 0.0159, 0.3861, 0.2134], ["C", "2i", 0.1093, 0.3197, 0.1132], ["C", "2i", 0.1425, 0.4532, 0.7702], ["C", "2i", 0.25, 0.1714, 0.1114], ["C", "2i", 0.2785, 0.0938, 0.2082], ["C", "2i", 0.4194, 0.9295, 0.2212], ["H", "2i", 0.0755, 0.3834, 0.04], ["H", "2i", 0.2097, 0.0869, 0.4326], ["H", "2i", 0.2414, 0.1671, 0.5785], ["H", "2i", 0.2072, 0.8929, 0.5113], ["H", "2i", 0.2053, 0.5508, 0.4418], ["H", "2i", 0.266, 0.601, 0.5734], ["H", "2i", 0.3356, 0.1167, 0.0378], ["H", "2i", 0.3593, 0.2355, 0.8516], ["O", "2i", 0.1825, 0.374, 0.8539], ["O", "2i", 0.2216, 0.4162, 0.6771], ["O", "2i", 0.3049, 0.6727, 0.5105], ["O", "2i", 0.425, 0.8646, 0.3077], ["O", "2i", 0.4692, 0.1308, 0.8665], ["N", "2i", 0.0599, 0.3114, 0.3047], ["N", "2i", 0.1498, 0.0339, 0.5057], ["N", "2i", 0.1843, 0.1646, 0.3014]], "relaxed_in": "r²SCAN+rVV10", "starting_structure": "a measured one from the Crystallography Open Database"}, "ground_state": {"method": "r²SCAN+rVV10", "program": "dft", "energy_above_hull_meV_per_atom": 217, "magnetic_order": "none"}, "notes_on_the_results": {"notes": ["By Löwdin's projections, N1's p orbital along the axis of Vzz holds 1.57 electrons, and the two across it 1.08 each on average; N2's p orbital along the axis of Vzz holds 1.06 electrons, and the two across it 1.45 each on average; N3's p orbital along the axis of Vzz holds 1.55 electrons, and the two across it 1.08 each on average. These counts move charge from anions to cations, so they compare only between sites with like neighbours, and to about 0.03 electron. In our tests such counts followed large changes of a gradient, but not always those of about 10%.", "The remaining notes are on the crystal's structure and ground state.", "Its volume ends 5% smaller than in the measured structure from which it began. The calculation leaves out thermal and zero-point expansion."]}, "run_times": {"this_property": ["r²SCAN+rVV10 single point with electric field gradients (44 atoms, 120 k-points): 17 s on 16 vCPUs (Intel Xeon).", "r²SCAN+rVV10 single point (44 atoms, 120 k-points): 14 s on 16 vCPUs (AMD EPYC).", "Together these used 8.3 vCPU-minutes."]}}